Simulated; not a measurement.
{"formula": "Na3WO4Cl", "space_group": "P4/nmm", "property": "band gap", "method": {"name": "HSE06, without phonons or spin–orbit coupling, but for the values that name the coupling", "program": "dft"}, "notes": ["The change that spin–orbit coupling makes to the gap is from HSE06 made self-consistent with it."], "structure": {"origin_choice": 2, "cell": {"a": 7.466, "c": 5.31}, "sites": [["Na", "2c", 0.25, 0.25, 0.3536], ["Na", "4d", 0, 0, 0], ["W", "2b", 0.75, 0.25, 0.5], ["O", "8i", 0.25, 0.5593, 0.298], ["Cl", "2c", 0.25, 0.25, 0.8386]], "relaxed_in": "r²SCAN", "starting_structure": "a measured one from the Crystallography Open Database"}, "values": {"band_gap_eV": 6.27, "gap_type": "indirect", "valence_top_at": "R", "conduction_bottom_at": "Γ", "least_direct_gap_eV": 6.3, "least_direct_gap_at": "Γ", "band_gap_with_spin_orbit_eV": 6.26, "least_direct_gap_with_spin_orbit_eV": 6.3}, "ground_state": {"method": "r²SCAN", "program": "dft", "energy_above_hull_meV_per_atom": 3, "band_gap_eV": 5.29, "band_gap_with_spin_orbit_eV": 5.28, "magnetic_order": "none"}, "notes_on_the_results": {"on_the_method": {"known_error": "In our tests on 35 oxides of early transition metals to which it gave over 4 eV, HSE06's gap was always wider than the measured one, mostly an edge of absorption, by 1.0 eV on average."}}, "run_times": {"this_property": ["HSE06 single point with band energies (18 atoms, 16 k-points, bands at 1 k-point): 16 s on 16 vCPUs (AMD EPYC).", "HSE06 single point (18 atoms, 16 k-points): 10 s on 16 vCPUs (AMD EPYC).", "HSE06+SOC single point (18 atoms, 16 k-points): 51 s on 16 vCPUs (AMD EPYC).", "Together these used 21 vCPU-minutes."]}}